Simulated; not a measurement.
{"formula": "C12H10CuN12", "space_group": "P-1", "property": "refractive index and optical absorption", "method": {"name": "r²SCAN+rVV10 by independent particles, moved to HSE06's gap, without excitons, local fields, phonons or spin–orbit coupling", "program": "dft", "known_error": "We have no test on magnets, and in our tests on 54 other crystals with direct gaps over 1.2 eV, it missed the refractive index measured below the gap by 3% on average."}, "notes": ["In a magnet one shift for all transitions is crude, and those within an ion's own shell, which colour many such crystals, are missing. Local fields, which are strong in a molecule or a molecular ion, would lower the index most along its bonds, and can halve the birefringence.", "The onsets share the error of HSE06's gap. In our tests on 44 magnetic insulators of 3d metals, HSE06 missed the measured gap, mostly an edge of absorption, by 0.7 eV on average, and was usually too wide.", "Coordinates of k are in the reciprocal axes of the conventional cell.", "The remaining notes are on the crystal's structure and ground state.", "Without a U, the gap in r²SCAN+rVV10 of a compound with moments on an open d shell can be several times too narrow.", "r²SCAN+rVV10 can choose the wrong magnetic order, or give one to a crystal that really has none."], "caution": "Some of these results are doubtful; see the notes after them.", "structure": {"cell": {"a": 6.25, "b": 7.043, "c": 9.185, "alpha": 101.67, "beta": 99.71, "gamma": 109.91}, "sites": [["Cu", "1a", 0, 0, 0], ["C", "2i", 0.1174, 0.1443, 0.3372], ["C", "2i", 0.1407, 0.6226, 0.8964], ["C", "2i", 0.2559, 0.2128, 0.4843], ["C", "2i", 0.2692, 0.3508, 0.8743], ["C", "2i", 0.431, 0.129, 0.2441], ["C", "2i", 0.4944, 0.2398, 0.5045], ["N", "2i", 0.1055, 0.7705, 0.9498], ["N", "2i", 0.1621, 0.4591, 0.8198], ["N", "2i", 0.2031, 0.0992, 0.2148], ["N", "2i", 0.3553, 0.2347, 0.9047], ["N", "2i", 0.3566, 0.6912, 0.3556], ["N", "2i", 0.4199, 0.8013, 0.6186], ["H", "2i", 0.0662, 0.8762, 0.686], ["H", "2i", 0.1852, 0.2497, 0.5808], ["H", "2i", 0.1897, 0.6821, 0.3453], ["H", "2i", 0.4202, 0.6912, 0.2613], ["H", "2i", 0.4968, 0.0892, 0.1451]], "relaxed_in": "r²SCAN+rVV10", "starting_structure": "a measured one from the Crystallography Open Database"}, "values": {"refractive_index_at_long_wavelengths": 1.76, "electronic_permittivity": 3.1, "refractive_index_at_589_nm": 1.79, "refractive_index_at_589_nm_by_polarisation": {"at 55° from b": 1.58, "at 37° from c": 1.86, "at 33° from a": 1.91}, "birefringence_at_long_wavelengths": 0.308, "birefringence_at_589_nm": 0.331, "abbe_number": 33, "onset_of_direct_absorption_at_1_per_μm_eV": 4.66, "onset_above_band_gap_eV": 0.89, "onset_of_direct_absorption_at_10_per_μm_eV": 4.78, "direct_absorption_at_589_nm_per_μm": 0, "efficiency_of_an_ideal_solar_cell_0.5_μm_thick_by_direct_absorption_percent": 0.0}, "ground_state": {"method": "r²SCAN+rVV10", "program": "dft", "energy_above_hull_meV_per_atom": 233, "magnetic_order": "ferromagnetic", "kind_of_order_is_decided_in_this_method": false}, "notes_on_the_results": {"notes": ["Every transition is moved up by 1.89 eV, which makes the least direct gap 3.82 eV, as in HSE06. The band gap in HSE06 is 3.76 eV, and without phonons nothing is absorbed between the two.", "The transition across r²SCAN+rVV10's least direct gap, at the zone-boundary point k = (0, 0, 0.5), is forbidden or nearly so: its Kane energy 2|p|²/m is under 0.01 eV. The first transition at that point whose mean Kane energy is 1 eV or more lies 2.22 eV higher.", "Direct absorption that is under 1 per μm, but can still matter in a thick piece, begins at the least direct gap of 3.82 eV.", "Some polarisation reaches 1 per μm at 4.21 eV, but from 5.34 to 5.63 eV none does, and only at 5.79 eV do they all. The first polarisation lies at 35° from b and the last at 25° from b, 40° apart. In between, the strongest absorption falls back to 0.01 per μm, at 5.42 eV.", "Up to 11 eV, the mean ε₂, smoothed by 0.1 eV, has peaks of 0.78 at 4.8 eV, 3.9 at 6.5 eV, 5.2 at 7.5 eV and 4.2 at 8.3 eV.", "A weaker band lies below the main absorption, and the onset at 1 per μm may be either's.", "The remaining notes are on the crystal's structure and ground state.", "Its volume ends 6% smaller than in the measured structure from which it began. The calculation leaves out thermal and zero-point expansion.", "The magnetic order is undecided, since the lowest states are too close to rank with confidence.", "The gap depends on the order: in r²SCAN+rVV10 and on the same k-points, another state, with opposed spins and no net moment, has a gap that is 0.06 eV wider."]}, "run_times": {"this_property": ["HSE06 single point with band energies (35 atoms, 24 k-points, bands at 4 k-points, spin-polarised): 32 s on 16 vCPUs (AMD EPYC).", "r²SCAN+rVV10 single point with independent-particle optics (35 atoms, 120 k-points, 156 bands, k·p interpolation between the k-points, spin-polarised): 99 s on 16 vCPUs (Intel Xeon).", "r²SCAN+rVV10 single point with independent-particle optics (35 atoms, 120 k-points, 1 k-point for the optics, 46 empty bands, spin-polarised): 80 s on 16 vCPUs (Intel Xeon).", "Together these used 56 vCPU-minutes."]}}